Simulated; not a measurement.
{"property": "formation energy and charge levels of a defect in a 2D semiconductor or insulator", "host": "monolayer MoS₂ (2H)", "formula": "MoS2", "defect": "Cr on a site of Mo beside an adatom of H", "symbol": "Cr_Mo–H_ad", "series": ["Atoms on a site of Mo, beside an adatom of H, in monolayer MoS₂, with what is put in changing", "Monolayers with Cr on the site of a cation beside H as an adatom, with the host changing"], "method": "Plane-wave PAW DFT in our DFT code, on a free-standing monolayer that repeats only in its plane, with no symmetry and no vibrations. r²SCAN+rVV10 made 138 rough relaxations in a cell of 48 sites at one k-point, from different sites, remade bonds, random moves and net spins, and from the lowest neutral shapes among 120 relaxations in the learned potential PET-MAD and in another. r²SCAN+rVV10 relaxed the lowest few at each charge in the main cell of 108 sites at Γ, and HSE06, which has no dispersion here, relaxed the lowest few of those, and each charge's shape at the next. r²SCAN+rVV10 also tried HSE06's lowest. rev-vdW-DF2 relaxed only r²SCAN+rVV10's lowest, or failing that HSE06's. Each of these three functionals has its own lattice, which is held. Forces were brought under 0.025 eV/Å. The charges from −2 to +2 were tried. The screened hybrid is a single point on HSE06's structure. It is r²SCAN with a share of exact exchange that follows the sheet's calculated screening, from 6% at short range to 100% at long range. Spin–orbit coupling is only in the values that name it, which are single points with any moment along the normal. Each listed charge's lowest state in the main cell was tested by our DFT code's search for lower electronic states. A charged cell is corrected to a lone defect by our own form of the dielectric-slab correction (after Komsa and others, Phys. Rev. X 4, 031044), with r²SCAN+rVV10's static polarisabilities and the far atoms' potentials.", "lab_check_and_known_error": "This kind missed its lab check for levels, sites and ionisation energies, and passed it for the type of doping. The levels were measured by tunnelling in Mo and W dichalcogenides on substrates, while these sheets are free, and are themselves uncertain by 0.1 to 0.35 eV. With spin–orbit shifts added, HSE06's one-electron levels missed 21 measured depths by 0.30 eV on average (14% of the gap, against a mark of 10%), mostly by being shallower, and ordered 87% of clearly different pairs rightly. Its charge transition levels missed 12 by 0.29 eV (15%), the screened hybrid's by 0.27 (14%), and both ordered only 55% rightly. HSE06 had the measured type of doping in 24 of 26 cases, and the site, shape or spin in 10 of 14, some of them measured on thicker crystals, and two hosts' ionisation energies missed by 3% on average. Before doubtful measurements were set aside those were 25 of 29, 10 of 15 and, for three hosts, 6%. No formation energy was checked against a measurement. In r²SCAN+rVV10, and mostly in Mo and W dichalcogenides, a cell about twice as large moved formation energies and levels by 0.02 eV on average (under 1% of the mean energy or gap), though a shallow carrier's can move by 0.2. In that functional VASP repeated 49 formation energies to 0.02 eV on average (0.7% of their mean size), and 99 levels to under 0.01 eV (0.3% of the gap). In 59 cases from across this kind, a search with three times the starts found an HSE06 state that was over 0.1 eV lower (4% of a typical gap) at 10 of 195 charges, by up to 0.85 eV, though at none in a Mo or W dichalcogenide.", "definitions": "A defect counts as named while its guests stay near their sites and no other atom leaves its own by most of a bond. Other defects of the same atoms, such as swaps, weren't searched in full. Charge transition levels are thermodynamic, between the lowest shapes and spins found at each charge, and include the weakly screened energy of charging a sheet in vacuum. Of the band gaps, only the screened hybrid's and G₀W₀'s have that energy too, so a level just beyond another method's edge (a negative depth) can be inside a free sheet's gap. The screened hybrid's depths can be a few tenths of an eV too large, as its gap is mostly wider than G₀W₀'s and lacks spin–orbit coupling. A substrate or a dielectric would narrow the gap, and make donors and acceptors shallower. A carrier spreads over the cell if its mean weight on the outer half of the atoms is over 60% of that on all. A charge that is only such a carrier isn't counted, and a method that doesn't hold a charge has no value for its levels. A defect that is positive at mid-gap acts as a donor, and one that is negative as an acceptor, while a neutral one may still be a deep trap. There two charges are given where a level lies within 0.1 eV, and a neutral defect's spread carrier counts as given up. The screening length is 2π times the in-plane polarisability. One-electron levels are Kohn–Sham eigenvalues above that method's valence band, aligned by the far atoms with no charge correction. They're among the ten bands on either side of the last filled one, less those that spread over the cell. Without spin or spin–orbit coupling each holds two electrons. HSE06's solid reservoirs have r²SCAN+rVV10's cells, which are scaled to its own minimum unless they hold layers, chains or molecules. In a limit that is rich in one of the host's elements, the monolayer sets the other's, and no further compound is considered. A method in which the monolayer is unstable against its elements has no such limits. Heights count from the bent sheet, and nearest atoms are in Å from the defect's middle, with z along the normal. Moments are Hirshfeld's. A small v is a vacancy.", "notes": ["The functionals differ over magnetic metals, and HSE06 suits them least, so formation energies from metallic Cr are less sure, though the levels don't rest on that. In HSE06, r²SCAN+rVV10 and rev-vdW-DF2 that metal has 3.2, 2.4 and 0.7 μB, and a cohesion of 2.8, 3.7 and 4.3 eV an atom.", "Cr_Mo–H_ad(+1) has opposed moments in HSE06, which favours them, so it may be a broken-symmetry stand-in for the true spin state. Its largest moment is 1.9 μB there, and 0.0 in r²SCAN+rVV10, where a search found a state only 5 meV lower, probably with moments.", "Cr_Mo–H_ad(0) has opposed moments in HSE06, which favours them, so it may be a broken-symmetry stand-in for the true spin state. Its largest moment is 2.4 μB there, and 1.9 in r²SCAN+rVV10.", "In r²SCAN+rVV10 the level to the charge +2 lies well inside the valence band, and isn't listed.", "In HSE06 the level to the charge -2 lies well inside the conduction band, and isn't listed."], "host_values": {"lattice_constants_Å": {"HSE06": [3.15], "r²SCAN+rVV10": [3.172], "rev-vdW-DF2": [3.17]}, "bonds_in_HSE06_Å": {"Mo–S": [2.39]}, "band_gap_eV": {"HSE06": 2.22, "screened hybrid": 2.75, "r²SCAN+rVV10": 1.77, "rev-vdW-DF2": 1.73, "r²SCAN+rVV10 with spin–orbit coupling": 1.73, "G₀W₀ from r²SCAN, on HSE06's structure": 2.49}, "valence_band_from_the_vacuum_eV": {"HSE06": -6.38, "screened hybrid": -6.66, "r²SCAN+rVV10": -6.16, "rev-vdW-DF2": -6.16, "r²SCAN+rVV10 with spin–orbit coupling": -6.12}, "static_screening_length_in_r²SCAN+rVV10_Å": 42.2, "formation_energy_eV_per_formula_unit": {"HSE06": -2.92, "r²SCAN+rVV10": -2.78, "rev-vdW-DF2": -2.68}}, "formation_energy_when_neutral_eV": {"from bcc Cr, H₂ gas and bcc Mo": {"HSE06": 2.32, "r²SCAN+rVV10": 1.85, "rev-vdW-DF2": 1.85}, "on the two limits": "They are lower bounds, since a guest's own compounds with the host's elements may form first, which can raise them by several eV.", "Mo-rich, with Cr from bcc Cr and H from H₂ gas": {"HSE06": 2.32, "r²SCAN+rVV10": 1.85, "rev-vdW-DF2": 1.85}, "S-rich, with Cr from bcc Cr and H from H₂ gas": {"HSE06": -0.6, "r²SCAN+rVV10": -0.92, "rev-vdW-DF2": -0.83}}, "energy_to_part_it_into_its_two_neutral_defects_eV": {"HSE06": 1.11, "r²SCAN+rVV10": 0.85, "rev-vdW-DF2": 0.55}, "charge_with_the_Fermi_level_at_mid_gap": {"HSE06": "0", "screened hybrid": "0", "r²SCAN+rVV10": "0", "rev-vdW-DF2": "0"}, "charges_stable_within_the_gap": {"HSE06": [1, 0, -1], "screened hybrid": [1, 0, -1]}, "charge_transition_levels": [{"transition": "(+1/0)", "from_the_vacuum_eV": {"HSE06": -6.01, "screened hybrid": -5.94, "r²SCAN+rVV10": -5.85, "rev-vdW-DF2": -5.6, "r²SCAN+rVV10 with spin–orbit coupling": -5.85}, "above_the_valence_band_eV": {"HSE06": 0.36, "screened hybrid": 0.72, "r²SCAN+rVV10": 0.31, "rev-vdW-DF2": 0.56, "r²SCAN+rVV10 with spin–orbit coupling": 0.27}, "below_the_conduction_band_eV": {"HSE06": 1.86, "screened hybrid": 2.03, "r²SCAN+rVV10": 1.46, "rev-vdW-DF2": 1.16, "r²SCAN+rVV10 with spin–orbit coupling": 1.46}}, {"transition": "(0/-1)", "from_the_vacuum_eV": {"HSE06": -4.63, "screened hybrid": -4.53, "r²SCAN+rVV10": -4.52, "rev-vdW-DF2": -4.35, "r²SCAN+rVV10 with spin–orbit coupling": -4.52}, "above_the_valence_band_eV": {"HSE06": 1.74, "screened hybrid": 2.13, "r²SCAN+rVV10": 1.64, "rev-vdW-DF2": 1.81, "r²SCAN+rVV10 with spin–orbit coupling": 1.6}, "below_the_conduction_band_eV": {"HSE06": 0.48, "screened hybrid": 0.63, "r²SCAN+rVV10": 0.13, "rev-vdW-DF2": -0.08, "r²SCAN+rVV10 with spin–orbit coupling": 0.13}}], "agreement_of_the_methods": "HSE06, r²SCAN+rVV10 and rev-vdW-DF2 agree on the sign of the formation energy from the elements, and span 0.47 eV, or 20% of the largest. HSE06, screened hybrid, r²SCAN+rVV10 and rev-vdW-DF2 agree on its charge at mid-gap. From the vacuum, the 4 functionals' (+1/0) levels span 0.41 eV, or 18% of HSE06's gap. From the vacuum, the 4 functionals' (0/-1) levels span 0.28 eV, or 13% of HSE06's gap.", "states": [{"charge": 1, "method": "HSE06", "net_spin_μB": 0, "structure": "One Cr lies 0.08 Å sideways from a site of Mo, with 6 S at 2.29, 2.32 (×4) and 2.35 Å and 6 Mo at 3.10 (×2), 3.16 (×2) and 3.28 (×2) Å. One H lies 1.20 Å beyond the sheet's outer plane of atoms, in line with a site of S along the normal, with 1 S at 1.35 Å. The Cr and the H are 3.29 Å apart.", "largest_moments_μB": ["Cr 1.90", "Mo -0.26", "Mo -0.26", "Mo -0.21", "Mo -0.21", "Mo -0.20", "Mo -0.20"], "Bader_charges_e": ["Cr +1.21", "H +0.10"], "one_electron_levels_in_the_gap_eV": {"HSE06": ["1.45: up, empty, 58% on Mo, 27% on S, 14% on Cr", "1.51: up, empty, 47% on Mo, 36% on S, 17% on Cr", "1.77: up, empty, 44% on Mo, 33% on S, 22% on Cr"], "r²SCAN+rVV10 with spin–orbit coupling": ["1.27 (×2): empty", "1.44 (×2): empty", "1.58 (×2): empty"]}, "charge_correction_eV": 0.8, "nearest_atoms": ["Cr 0.80 0.46 0.04", "H -0.80 -0.46 2.76", "S -0.80 -0.46 1.41", "S -0.80 -0.46 -1.43", "S 0.74 2.23 1.54", "S 0.74 2.20 -1.50", "S 2.30 -0.47 1.54", "S 2.28 -0.46 -1.50", "Mo 3.89 0.42 0.01", "Mo 2.31 3.16 0.01", "Mo -0.85 3.15 0.01", "Mo 2.31 -2.31 0.01", "Mo -2.49 0.45 0.02", "Mo -0.86 -2.38 0.02", "S -2.44 2.26 1.57", "S 0.74 -3.24 1.57", "S -2.44 -3.24 1.57", "S -4.03 -0.49 1.57"], "next_states_found": [{"higher_by_eV": {"HSE06": 0.39}, "net_spin_μB": 2, "structure": "One Cr lies 0.19 Å along the normal and 0.20 Å sideways from a site of Mo, with 6 S at 2.27, 2.30 (×2), 2.33, 2.37 and 2.92 Å and 6 Mo at 3.00, 3.03, 3.13, 3.21, 3.38 and 3.41 Å. One H lies 1.14 Å beyond the sheet's outer plane of atoms, leaning from its nearest atom, with 1 S at 1.35 Å. The Cr and the H are 4.28 Å apart."}, {"higher_by_eV": {"HSE06": 0.51}, "net_spin_μB": 2, "structure": "One Cr lies 0.21 Å sideways from a site of Mo, with 6 S at 2.29 (×2), 2.33 and 2.37 (×3) Å and 6 Mo at 2.98, 3.03, 3.11, 3.27, 3.36 and 3.48 Å. One H lies 1.18 Å beyond the sheet's outer plane of atoms, in line with a site of S along the normal, with 1 S at 1.35 Å. The Cr and the H are 3.32 Å apart."}]}, {"charge": 0, "method": "HSE06", "net_spin_μB": 1, "structure": "One Cr lies 0.15 Å along the normal and 0.16 Å sideways from a site of Mo, with 6 S at 2.29 (×3), 2.34 (×2) and 2.84 Å and 6 Mo at 3.04 (×2), 3.16 (×2) and 3.33 (×2) Å. One H lies 1.11 Å beyond the sheet's outer plane of atoms, leaning from its nearest atom, with 1 S at 1.35 Å. The Cr and the H are 4.20 Å apart.", "largest_moments_μB": ["Cr 2.37", "Mo -0.24", "Mo -0.24", "Mo -0.14", "Mo -0.14", "Mo -0.14", "Mo -0.14"], "Bader_charges_e": ["Cr +1.21", "H +0.03"], "one_electron_levels_in_the_gap_eV": {"HSE06": ["1.77: up, empty, 44% on Mo, 36% on S, 20% on Cr", "1.82: up, empty, 58% on Mo, 28% on S, 14% on Cr", "0.12: down, filled, 54% on Mo, 37% on S, 8% on Cr"], "r²SCAN+rVV10 with spin–orbit coupling": ["0.09: filled", "1.39 (×2): empty"]}, "nearest_atoms": ["Cr 1.34 0.77 -0.13", "H -1.34 -0.77 2.72", "S -0.48 -0.28 1.79", "S -0.33 -0.19 -1.38", "S 1.20 2.54 -1.58", "S 2.80 -0.23 -1.58", "S 1.22 2.47 1.48", "S 2.75 -0.18 1.48", "S -1.98 -2.99 1.60", "S -3.58 -0.22 1.60", "Mo 4.37 0.69 -0.04", "Mo 2.79 3.44 -0.04", "Mo -0.39 -2.06 0.10", "Mo -1.98 0.69 0.10", "Mo -0.38 3.42 0.01", "Mo 2.77 -2.04 0.01", "S -1.94 2.54 1.59", "S 1.23 -2.96 1.60", "Mo -3.53 -2.04 0.04"], "next_states_found": [{"higher_by_eV": {"HSE06": 0.19}, "net_spin_μB": 1, "structure": "One Cr lies 0.16 Å along the normal and 0.16 Å sideways from a site of Mo, with 5 S at 2.29 (×3) and 2.35 (×2) Å and 6 Mo at 3.04 (×2), 3.16 (×2) and 3.33 (×2) Å. From it, that site's other neighbours are 1 S at 3.11 Å. One H lies 1.95 Å along the normal and 0.82 Å sideways from a site of Mo, with 1 S at 1.35 Å. The Cr and the H are 2.35 Å apart. Its moments are opposed (a broken-symmetry state), so this isn't a true gap between multiplets."}, {"higher_by_eV": {"HSE06": 0.34}, "net_spin_μB": 1, "structure": "One Cr lies 0.19 Å sideways from a site of Mo, with 6 S at 2.29 (×2), 2.31 and 2.34 (×3) Å and 6 Mo at 3.01, 3.06, 3.10, 3.25, 3.32 and 3.43 Å. One H lies 1.17 Å beyond the sheet's outer plane of atoms, in line with a site of S along the normal, with 1 S at 1.35 Å. The Cr and the H are 3.31 Å apart. Its moments are opposed (a broken-symmetry state), so this isn't a true gap between multiplets."}]}, {"charge": -1, "method": "HSE06", "net_spin_μB": 2, "structure": "One Cr lies 0.17 Å along the normal and 0.29 Å sideways from a site of Mo, with 6 S at 2.27, 2.30 (×2), 2.32, 2.39 and 2.90 Å and 5 Mo at 2.94, 3.00, 3.07, 3.32 and 3.35 Å. One H lies 1.10 Å beyond the sheet's outer plane of atoms, leaning from its nearest atom, with 1 S at 1.35 Å. The Cr and the H are 4.24 Å apart.", "largest_moments_μB": ["Cr 2.51", "Mo 0.18", "Mo -0.18", "Mo -0.14", "Mo -0.12", "Mo -0.10", "Mo -0.07"], "Bader_charges_e": ["Cr +1.23", "H +0.01"], "one_electron_levels_in_the_gap_eV": {"HSE06": ["0.99: up, filled, 52% on Mo, 36% on S, 12% on Cr", "2.01: up, empty, 55% on Mo, 28% on S, 17% on Cr", "0.26: down, filled, 58% on Mo, 35% on S, 7% on Cr", "0.58: down, filled, 58% on Mo, 36% on S, 6% on Cr"], "r²SCAN+rVV10 with spin–orbit coupling": ["0.12: filled", "0.22: filled", "0.53: filled", "1.10: filled", "1.58: empty"]}, "charge_correction_eV": 0.74, "nearest_atoms": ["Cr 1.39 0.73 -0.15", "H -1.39 -0.73 2.70", "S -0.57 -0.22 1.75", "S -0.41 -0.13 -1.33", "S 2.79 -0.26 -1.64", "S 1.10 2.45 1.48", "S 2.73 -0.19 1.48", "S 1.09 2.52 -1.57", "S -2.07 -2.96 1.60", "S -3.70 -0.21 1.62", "Mo 4.32 0.68 -0.06", "Mo 2.68 3.44 -0.03", "Mo -0.48 -2.03 0.09", "Mo 2.71 -2.04 0.00", "Mo -2.14 0.74 0.11", "Mo -0.53 3.44 0.02", "S 1.14 -2.92 1.58", "S -2.08 2.58 1.60", "S 4.26 2.52 -1.58"], "next_states_found": [{"higher_by_eV": {"HSE06": 0.17}, "net_spin_μB": 2, "structure": "One Cr lies 0.18 Å along the normal and 0.28 Å sideways from a site of Mo, with 5 S at 2.27, 2.31 (×3) and 2.42 Å and 5 Mo at 2.94, 3.00, 3.07, 3.32 and 3.34 Å. From it, that site's other neighbours are 1 S at 3.15 Å. One H lies 1.84 Å along the normal and 0.79 Å sideways from a site of Mo, with 1 S at 1.36 Å. The Cr and the H are 2.29 Å apart."}, {"higher_by_eV": {"HSE06": 0.61}, "net_spin_μB": 4, "structure": "One Cr lies 0.23 Å along the normal and 0.39 Å sideways from a site of Mo, with 5 S at 2.27, 2.31, 2.33 (×2) and 2.37 Å and 4 Mo at 2.88, 2.91, 3.21 and 3.27 Å. From it, that site's other neighbours are 1 S at 3.04 Å. One H lies 1.13 Å beyond the sheet's outer plane of atoms, leaning from its nearest atom, with 1 S at 1.35 Å. The Cr and the H are 4.38 Å apart."}]}], "lowest_neutral_shapes_of_the_search": [{"method": "r²SCAN+rVV10, roughly, in the small cell", "above_the_lowest_eV": 0.0, "net_spin_μB": 1, "structure": "One Cr lies 0.15 Å along the normal and 0.14 Å sideways from a site of Mo, with 6 S at 2.29 (×3), 2.33 (×2) and 2.83 Å and 6 Mo at 3.06 (×2), 3.17 (×2) and 3.32 (×2) Å. One H lies 1.10 Å beyond the sheet's outer plane of atoms, leaning from its nearest atom, with 1 S at 1.36 Å. The Cr and the H are 4.19 Å apart."}, {"method": "r²SCAN+rVV10, roughly, in the small cell", "above_the_lowest_eV": 0.19, "net_spin_μB": 1, "structure": "One Cr lies 0.16 Å along the normal and 0.14 Å sideways from a site of Mo, with 5 S at 2.27, 2.29 (×2) and 2.34 (×2) Å and 6 Mo at 3.06 (×2), 3.18 (×2) and 3.32 (×2) Å. From it, that site's other neighbours are 1 S at 3.09 Å. One H lies 1.95 Å along the normal and 0.82 Å sideways from a site of Mo, with 1 S at 1.35 Å. The Cr and the H are 2.33 Å apart."}, {"method": "r²SCAN+rVV10, roughly, in the small cell", "above_the_lowest_eV": 0.32, "net_spin_μB": 1, "structure": "One Cr lies 0.18 Å sideways from a site of Mo, with 6 S at 2.29 (×2), 2.30, 2.35 (×2) and 2.37 Å and 6 Mo at 3.02, 3.06, 3.12, 3.26, 3.34 and 3.44 Å. One H lies 1.16 Å beyond the sheet's outer plane of atoms, in line with a site of S along the normal, with 1 S at 1.35 Å. The Cr and the H are 3.29 Å apart."}, {"method": "r²SCAN+rVV10, roughly, in the small cell", "above_the_lowest_eV": 0.64, "net_spin_μB": 3, "structure": "One Cr lies 0.20 Å along the normal and 0.32 Å sideways from a site of Mo, with 5 S at 2.25, 2.28, 2.32 (×2) and 2.42 Å and 5 Mo at 2.91, 3.01, 3.05 and 3.38 (×2) Å. From it, that site's other neighbours are 1 S at 2.98 Å. One H lies 1.14 Å beyond the sheet's outer plane of atoms, leaning from its nearest atom, with 1 S at 1.35 Å. The Cr and the H are 4.33 Å apart."}], "run_times": ["r²SCAN+rVV10 single point in our DFT code (48 atoms): 16 s on 4 vCPUs (AMD EPYC).", "r²SCAN+rVV10 rough relaxations of the search, up to eight in turn, in our DFT code, 24 runs (49 atoms): 29 to 3,026 s each on 4 vCPUs (AMD EPYC, Intel Xeon).", "relaxations with a learned potential, and not DFT (49 atoms): 10 s on one shared H100.", "relaxations with the learned potential PET-MAD, and not DFT (49 atoms): 87 s on 16 vCPUs (Intel Xeon).", "r²SCAN+rVV10 single point in our DFT code, 6 runs (108 to 109 atoms): 28 to 170 s each on 16 vCPUs (AMD EPYC, Intel Xeon, Intel Xeon 6975P-C).", "r²SCAN+rVV10 relaxation in our DFT code, 20 runs (109 atoms): 53 to 755 s each on 16 vCPUs (AMD EPYC, Intel Xeon).", "HSE06 single point in our DFT code (108 atoms): 13 s on one H200.", "HSE06 relaxation in our DFT code, 9 runs (109 atoms): 11 to 23 s each on one H200.", "HSE06 relaxation in our DFT code (109 atoms): 19 s on one H100.", "HSE06 relaxation in our DFT code, 6 runs (109 atoms): 350 to 979 s each on 16 vCPUs (AMD EPYC, Intel Xeon).", "HSE06 search for a lower electronic state in our DFT code, 4 runs (109 atoms): 1,496 to 2,508 s each on 16 vCPUs (AMD EPYC, AMD EPYC 9R45, Intel Xeon).", "r²SCAN+rVV10 search for a lower electronic state in our DFT code, 4 runs (109 atoms): 191 to 1,175 s each on 16 vCPUs (AMD EPYC, AMD EPYC 9755, Intel Xeon).", "screened hybrid single point in our DFT code (108 atoms): 24 s on one H200.", "screened hybrid single point with a search for a lower electronic state in our DFT code, 4 runs (109 atoms): 1,680 to 3,599 s each on 32 vCPUs (AMD EPYC, AMD EPYC 9755, Intel Xeon).", "rev-vdW-DF2 single point in our DFT code (108 atoms): 30 s on 16 vCPUs (AMD EPYC).", "rev-vdW-DF2 relaxation with a search for a lower electronic state in our DFT code, 4 runs (109 atoms): 181 to 616 s each on 16 vCPUs (AMD EPYC, AMD EPYC 9R45, Intel Xeon).", "r²SCAN+rVV10 spin–orbit single point in our DFT code (108 atoms): 11 s on one H200.", "r²SCAN+rVV10 spin–orbit single point with a search for a lower electronic state in our DFT code, 4 runs (109 atoms): 202 to 868 s each on 32 vCPUs (AMD EPYC, Intel Xeon)."]}